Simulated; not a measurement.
{"formula": "MgTi2Si4O12", "space_group": "P1", "property": "magnetic ground state among collinear orders", "method": {"name": "r²SCAN+U (U = 1.4 eV on Ti)", "program": "dft", "known_error": "On oxides and halides with a U in our tests, it told rightly whether a magnet has a net moment or is an antiferromagnet in 158 of 184, missed measured ordered moments by 0.3 μB on average, and gave an order to 10 of 11 that really have none. Its competing phases and elements may have used any of our builds. Put on one zero, their energies agreed within 0.13 meV per atom in nine of ten, but about one magnetic run in fifty ended in another state."}, "notes": ["The moments are spins alone, and a site's is that within a sphere whose radius is about 0.4 of its atom's shortest bond.", "A label such as Ti1 counts that element's sites, in the structure's order.", "A U can give moments to a compound with one d electron that really has none, as it does the metal SrVO₃, and VO₂, whose ions really pair.", "With a U, an order of the d orbitals can distort a crystal far more than it really does."], "caution": "Some of these results are doubtful; see the notes after them.", "structure": {"cell": {"a": 5.335, "b": 6.543, "c": 6.618, "alpha": 83.4, "beta": 74.75, "gamma": 74.98}, "sites": [["Mg", "1a", 0, 0, 0], ["Ti", "1a", 0.0081, 0.3862, 0.6228], ["Ti", "1a", 0.4992, 0.1898, 0.8127], ["Si", "1a", 0.0257, 0.894, 0.5185], ["Si", "1a", 0.4766, 0.6588, 0.9368], ["Si", "1a", 0.5221, 0.0667, 0.3397], ["Si", "1a", 0.9707, 0.48, 0.1162], ["O", "1a", 0.0331, 0.6654, 0.632], ["O", "1a", 0.0885, 0.3009, 0.9365], ["O", "1a", 0.1661, 0.6496, 0.0622], ["O", "1a", 0.3161, 0.9138, 0.3752], ["O", "1a", 0.4039, 0.2326, 0.5248], ["O", "1a", 0.4093, 0.9053, 0.8561], ["O", "1a", 0.59, 0.4745, 0.7694], ["O", "1a", 0.5973, 0.1424, 0.0953], ["O", "1a", 0.6829, 0.6232, 0.0863], ["O", "1a", 0.8284, 0.9388, 0.3566], ["O", "1a", 0.9148, 0.0719, 0.6987], ["O", "1a", 0.9622, 0.3699, 0.341]], "relaxed_in": "r²SCAN+U (U = 1.4 eV on Ti)", "starting_structure": "a calculated one from the Materials Project"}, "values": {"magnetic_order": "antiferromagnetic", "kind_of_order_is_decided_in_this_method": true, "net_moment_μB_per_formula_unit": 0.0, "site_moments_μB": {"Ti1": [0.66, -0.66], "Ti2": [0.71, -0.71]}, "list_of_orders": [{"order": "parallel spins", "energy_meV_per_magnetic_atom": 0}, {"order": "spins opposed in none of the Ti–Ti pairs at 3.16 Å and half at 5.41 Å", "energy_meV_per_magnetic_atom": 0.2}, {"order": "spins opposed in none of the Ti–Ti pairs at 3.16 Å and all at 5.41 Å", "energy_meV_per_magnetic_atom": 0.4}, {"order": "the ground state's order (spins opposed in half of the Ti–Ti pairs at 3.16 Å and half at 5.41 Å)", "energy_meV_per_magnetic_atom": 0.7}, {"order": "spins opposed in all of the Ti–Ti pairs at 3.16 Å and all at 5.41 Å", "energy_meV_per_magnetic_atom": 2.6}]}, "ground_state": {"method": "r²SCAN+U", "program": "dft", "energy_above_hull_meV_per_atom": 27}, "notes_on_the_results": {"notes": ["By their coarse meshes of k-points, the list's energies can be several meV off.", "The crystal's relaxation began in space group C2 with 19 atoms in the primitive cell, and didn't keep that symmetry.", "Spins are opposed in all of the Ti1–Ti2 pairs at 3.12 Å and in none at 3.20 Å. The spins form alternating (102) layers, 3.0 Å apart.", "This is the lowest state found from 11 collinear starts. The list's distances and energies, per Ti, are from rougher runs with fewer k-points, on the structure relaxed from parallel spins. With the two compared states relaxed and with the full k-points, this state lies 6.9 meV per Ti below parallel spins. The list leaves out further states, from +0.7 up.", "The electrons with a U may settle in several states, and this is the lowest that a search found in this cell. The orbitals with a U have less symmetry than the starting structure, and the atoms were free to follow."]}}